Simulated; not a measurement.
{"formula": "Cu6NbVTe8", "space_group": "P-42m", "property": "relaxed structure and formation energy", "method": {"name": "r²SCAN+rVV10", "program": "dft"}, "notes": ["A learned potential took the relaxation's first steps, and DFT finished it. No distortion of lower symmetry was looked for, except any that an order of spins or orbitals brings, so the crystal may be unstable against one.", "The values with spin–orbit coupling rest on a further run, with no atom moved. All the others leave it out.", "The hull is built from a list of measured and predicted phases of these elements, in the same method. Most of those were relaxed by a learned potential and then loosely by DFT, which in a few left the potential's cell as it was.", "In our tests the cohesive energies of 22 transition metals missed by 0.4 eV per atom on average, and a compound carries its elements' errors in proportion.", "A label such as Cu1 counts that element's sites, in the structure's order.", "The formation energy is relative to fcc Cu, bcc Nb, bcc V and trigonal Te.", "Our list of phases has no other structure of this formula, so none was compared.", "r²SCAN+rVV10 puts Cu's and Ag's filled d levels too high, so such a compound's gap is typically 0.6 to 1.1 eV too narrow, and can close."], "caution": "Some of these results are doubtful; see the notes after them.", "values": {"formation_energy_eV_per_atom": -0.303, "energy_above_hull_meV_per_atom": 0, "cohesive_energy_eV_per_atom": 3.84, "band_gap_eV": 0.8, "density_g_per_cm3": 6.33, "volume_Å3_per_atom": 25.34, "magnetic_order": "none", "formation_energy_with_spin_orbit_eV_per_atom": -0.295, "band_gap_with_spin_orbit_eV": 0.72, "dimensions_of_bonding": 3, "is_polar": false, "nearest_neighbours_Å": {"Cu–Te": 2.55, "V–Te": 2.56, "Nb–Te": 2.66}, "neighbours": {"Cu1": "4 Te at 2.59 Å and 2 Nb at 2.94 Å [CuTe₄ tetrahedron, angles 107 to 114°]", "Cu2": "4 Te at 2.55 Å and 2 V at 2.94 Å [CuTe₄ tetrahedron]", "Cu3": "4 Te (2 at 2.55 and 2 at 2.58 Å), 1 V at 2.93 Å and 1 Nb at 2.94 Å [CuTe₄ tetrahedron]", "Nb": "4 Te at 2.66 Å and 6 Cu at 2.94 Å [NbTe₄ tetrahedron]", "V": "4 Te at 2.56 Å and 6 Cu (2 at 2.93 and 4 at 2.94 Å) [VTe₄ tetrahedron]", "Te1": "3 Cu at 2.55 Å and 1 V at 2.56 Å", "Te2": "3 Cu (1 at 2.58 and 2 at 2.59 Å) and 1 Nb at 2.66 Å"}, "lowest_mixture_of_other_formulas": [{"formula": "Cu3NbTe4", "space_group": "P-43m", "share_of_atoms": 0.5, "formation_energy_eV_per_atom": -0.328, "structure_is_from": "the Materials Project"}, {"formula": "Cu3VTe4", "space_group": "P-43m", "share_of_atoms": 0.5, "formation_energy_eV_per_atom": -0.277, "structure_is_from": "the Materials Project"}], "energy_above_that_mixture_meV_per_atom": 0}, "structure": {"cell": {"a": 5.877, "c": 11.739}, "sites": [["Cu", "2e", 0.5, 0, 0], ["Cu", "2f", 0.5, 0, 0.5], ["Cu", "2g", 0, 0, 0.2506], ["Nb", "1a", 0, 0, 0], ["V", "1c", 0, 0, 0.5], ["Te", "4n", 0.252, 0.252, 0.3745], ["Te", "4n", 0.2606, 0.2606, 0.8691]], "relaxed_in": "r²SCAN+rVV10", "before_relaxation": {"source": "a guess, made by putting other elements into another crystal's structure, and relaxing or resizing it with learned potentials", "space_group": "P-42m", "cell": {"a": 5.944, "c": 11.877}, "sites": [["Cu", "2e", 0.5, 0, 0], ["Cu", "2f", 0.5, 0, 0.5], ["Cu", "2g", 0, 0, 0.2516], ["Nb", "1a", 0, 0, 0], ["V", "1c", 0, 0, 0.5], ["Te", "4n", 0.2489, 0.2489, 0.376], ["Te", "4n", 0.2577, 0.2577, 0.8703]]}}, "notes_on_the_results": {"notes": ["Through its 4 Te, Cu1 shares edges with 2 Nb, and corners with 8 Cu (Cu–Te–Cu 107°). Through its 4 Te, Cu2 shares edges with 2 V, and corners with 8 Cu (Cu–Te–Cu 109°). Through its 4 Te, Cu3 shares edges with 1 Nb and 1 V, and corners with 8 Cu (Cu–Te–Cu 107 to 109°). Through its 4 Te, Nb shares edges with 6 Cu. Through its 4 Te, V shares edges with 6 Cu.", "The relaxed crystal is itself among the listed phases, one built by analogy with a form of Cu₆NbVSe₈.", "No lower state came from starting with parallel spins.", "Whether the band gap is direct is left open, since the calculated cell is nearly 8 copies of a smaller one, whose bands it folds together."], "on_the_method": {"known_error": "On compounds with a large volume per atom in our tests, it missed measured formation enthalpies by 0.06 eV per atom and volumes by 1.7% on average. Its competing phases and elements may have used any of our builds. Put on one zero, their energies agreed within 0.13 meV per atom in nine of ten, but about one magnetic run in fifty ended in another state."}}, "run_times": {"relaxation_and_ground_state": ["The learned potential PET-OMat, first guess at the structure, which DFT may not use (16 atoms): 9 s on 4 vCPUs (AMD EPYC).", "r²SCAN+rVV10 single point, 6 runs (16 atoms): from 16 s (36 k-points, light settings) to 37 s (128 k-points) on 4 vCPUs (AMD EPYC), summing to 2.7 min.", "r²SCAN+rVV10 relaxation (16 atoms, 75 k-points, 5 steps): 20 s on 16 vCPUs (AMD EPYC).", "r²SCAN+rVV10 single point with band energies (16 atoms, 64 k-points, bands at 59 k-points): 22 s on 16 vCPUs (AMD EPYC).", "r²SCAN+rVV10 single point with band energies (16 atoms, 64 k-points, bands at 13 k-points): 36 s on 4 vCPUs (AMD EPYC).", "r²SCAN+rVV10+SOC single point with band energies (16 atoms, 36 k-points, bands at 8 k-points): 36 s on 16 vCPUs (AMD EPYC).", "Together these used 35 vCPU-minutes."]}}